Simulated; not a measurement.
{"formula": "C8H16F4O2Te", "space_group": "P-1", "property": "relaxed structure and formation energy", "method": {"name": "r²SCAN+rVV10", "program": "dft", "known_error": "On molecular and organic crystals with hydrogen in our tests, none with a Hubbard U, it put 14 formation energies 0.1 eV per atom below their measured enthalpies, and made volumes 5% too small, on average. Its competing phases and elements may have used any of our builds. Put on one zero, their energies agreed within 0.13 meV per atom in nine of ten, but about one magnetic run in fifty ended in another state."}, "notes": ["The values with spin–orbit coupling rest on a further run, with no atom moved. All the others leave it out.", "The hull is built from a list of measured and predicted phases of these elements, in the same method. Most of those were relaxed by a learned potential and then loosely by DFT, which in a few left the potential's cell as it was.", "The formation energy leaves out zero-point energy, which matters with so much hydrogen.", "The cohesive energy is relative to free atoms, and not to free molecules.", "An organic compound can lie far above the hull and still keep, since its bonds change only over high barriers.", "The groups are judged by their atoms' distances, and leave out bonds to metals.", "A label such as C1 counts that element's sites, in the structure's order.", "Our list of phases has no other structure of this formula, so none was compared.", "In a crystal of molecules, the gap in r²SCAN+rVV10 was typically 35 to 45% narrower than by G₀W₀ in our tests.", "With spin–orbit coupling a gap in r²SCAN+rVV10 is usually too narrow, so it needn't be nearer the real one than the gap without."], "structure": {"cell": {"a": 6.655, "b": 8.971, "c": 10.247, "alpha": 109.12, "beta": 99.54, "gamma": 103.15}, "sites": [["C", "2i", 0.0547, 0.2003, 0.4204], ["C", "2i", 0.0599, 0.3863, 0.6535], ["C", "2i", 0.0926, 0.7533, 0.4808], ["C", "2i", 0.2167, 0.8875, 0.1677], ["C", "2i", 0.237, 0.8124, 0.0161], ["C", "2i", 0.2798, 0.3063, 0.5136], ["C", "2i", 0.4155, 0.8774, 0.2595], ["C", "2i", 0.4176, 0.0892, 0.8199], ["H", "2i", 0.0191, 0.3918, 0.7532], ["H", "2i", 0.0191, 0.227, 0.3241], ["H", "2i", 0.0392, 0.0687, 0.3868], ["H", "2i", 0.0772, 0.507, 0.6444], ["H", "2i", 0.0673, 0.8197, 0.1796], ["H", "2i", 0.1651, 0.8583, 0.4547], ["H", "2i", 0.1547, 0.6793, 0.9662], ["H", "2i", 0.1835, 0.8742, 0.9478], ["H", "2i", 0.221, 1.0161, 0.193], ["H", "2i", 0.2207, 0.7149, 0.5283], ["H", "2i", 0.2916, 0.1465, 0.8068], ["H", "2i", 0.332, 0.4189, 0.4924], ["H", "2i", 0.4014, 0.2431, 0.5042], ["H", "2i", 0.3487, 0.9568, 0.7926], ["H", "2i", 0.3903, 0.7545, 0.2635], ["H", "2i", 0.4632, 0.9692, 0.3688], ["O", "2i", 0.2614, 0.3516, 0.6588], ["O", "2i", 0.4654, 0.8373, 0.0298], ["Te", "2i", 0.4459, 0.3809, 0.14], ["F", "2i", 0.2009, 0.1948, 0.0683], ["F", "2i", 0.2734, 0.4437, 0.9987], ["F", "2i", 0.2935, 0.4824, 0.2664], ["F", "2i", 0.476, 0.7161, 0.7199]], "relaxed_in": "r²SCAN+rVV10", "before_relaxation": {"source": "a measured one from the Crystallography Open Database", "space_group": "P-1", "cell": {"a": 6.816, "b": 9.39, "c": 10.465, "alpha": 109.14, "beta": 101.74, "gamma": 100.42}, "sites": [["C", "2i", 0.0578, 0.2166, 0.4196], ["C", "2i", 0.058, 0.3685, 0.6511], ["C", "2i", 0.0803, 0.7607, 0.483], ["C", "2i", 0.204, 0.8851, 0.1552], ["C", "2i", 0.2202, 0.7921, 0.0127], ["C", "2i", 0.2747, 0.2986, 0.5119], ["C", "2i", 0.4076, 0.8993, 0.255], ["C", "2i", 0.4394, 0.095, 0.8296], ["H", "2i", 0.0193, 0.3568, 0.734], ["H", "2i", 0.0203, 0.2624, 0.3483], ["H", "2i", 0.0437, 0.1039, 0.3703], ["H", "2i", 0.0473, 0.4719, 0.6501], ["H", "2i", 0.0846, 0.8299, 0.1767], ["H", "2i", 0.128, 0.8576, 0.4667], ["H", "2i", 0.1512, 0.6798, 0.9847], ["H", "2i", 0.1531, 0.8291, 0.9411], ["H", "2i", 0.1877, 0.9895, 0.1608], ["H", "2i", 0.2031, 0.7299, 0.5225], ["H", "2i", 0.3274, 0.1419, 0.8011], ["H", "2i", 0.3333, 0.3879, 0.4881], ["H", "2i", 0.3641, 0.2259, 0.4983], ["H", "2i", 0.376, 0.9856, 0.8161], ["H", "2i", 0.3988, 0.808, 0.2831], ["H", "2i", 0.4471, 0.9959, 0.3407], ["O", "2i", 0.2658, 0.3531, 0.6551], ["O", "2i", 0.4408, 0.8152, 0.0246], ["Te", "2i", 0.4576, 0.3876, 0.1441], ["F", "2i", 0.2344, 0.2095, 0.0728], ["F", "2i", 0.2847, 0.4346, 0.9964], ["F", "2i", 0.3043, 0.4859, 0.2574], ["F", "2i", 0.4598, 0.6981, 0.7143]]}}, "values": {"formation_energy_eV_per_atom": -0.588, "energy_above_hull_meV_per_atom": 155, "cohesive_energy_eV_per_atom": 4.16, "band_gap_eV": 4.75, "gap_is_direct": false, "least_direct_gap_eV": 4.83, "density_g_per_cm3": 2.13, "volume_Å3_per_atom": 8.76, "magnetic_order": "none", "formation_energy_with_spin_orbit_eV_per_atom": -0.586, "band_gap_with_spin_orbit_eV": 4.63, "least_direct_gap_with_spin_orbit_eV": 4.71, "covalent_groups_of_non_metals_per_formula_unit": {"C4H8O": 2, "TeF4": 1}, "dimensions_of_bonding": 0, "is_polar": false, "nearest_neighbours_Å": {"C–H": 1.09, "C–O": 1.44, "Te–F": 1.88}, "neighbours": {"C1, C3, C4 and C7": "2 H at 1.09 Å (108 to 109° apart) and 2 C at 1.51 to 1.55 Å (C–C–C 102 to 104°)", "C2, C5, C6 and C8": "2 H at 1.09 to 1.10 Å (109 to 110° apart), 1 O at 1.44 to 1.46 Å and 1 C at 1.51 to 1.53 Å (O–C–C 104 to 106°)", "H1, H2, H3, H4, H5, H6, H7, H8, H9, H10, H11, H12, H13, H14, H15 and H16": "1 C at 1.09 to 1.10 Å", "O1": "2 C at 1.44 Å (105° apart)", "O2": "2 C at 1.45 and 1.46 Å (110° apart) and 1 Te at 2.42 Å", "Te": "4 F at 1.88 to 2.00 Å and 1 O at 2.42 Å", "F1, F2, F3 and F4": "1 Te at 1.88 to 2.00 Å"}, "lowest_mixture_of_other_formulas": [{"formula": "(H3O)(HF)F", "space_group": "P2_1/c", "share_of_atoms": 0.452, "formation_energy_eV_per_atom": -1.46, "structure_is_from": "the Materials Project"}, {"formula": "CH4", "space_group": "I-43m", "share_of_atoms": 0.323, "formation_energy_eV_per_atom": -0.258, "structure_is_from": "the Materials Project"}, {"formula": "C", "share_of_atoms": 0.194}, {"formula": "Te", "share_of_atoms": 0.032}], "energy_above_that_mixture_meV_per_atom": 155}, "measured": ["Measured at 173 K: a = 6.816 Å, b = 9.390 Å, c = 10.465 Å, α = 109.14°, β = 101.74° and γ = 100.42° (Shlykov et al., Dalton transactions, 2010; COD 7024886). The relaxed volume is 9.0% smaller. In the measured cell, the relaxed fractional coordinates put every atom but H within 0.24 Å of its measured place, and every H within 0.47 Å. A measured place of H is often rough, above all where it was found with X-rays, which hardly see H and put it too near the atom that it is bonded to."], "notes_on_the_results": {"notes": ["DFT reaches this structure both by itself and after a learned potential has taken the relaxation's first steps. No distortion of lower symmetry was looked for, except any that an order of spins or orbitals brings, so the crystal may be unstable against one.", "Its volume ends 9% smaller than in the measured structure from which it began. The calculation leaves out thermal and zero-point expansion.", "The strongest bonds, judged by their lengths, form separate C₄H₈OTeF₄ and C₄H₈O groups, and the shortest contact between those is H–H at 2.21 Å. Between atoms other than H it is O–Te at 2.67 Å.", "The formation energy is relative to graphite, H₂ molecules, O₂ molecules, trigonal Te and F₂ molecules.", "No moments survive from a start with parallel spins.", "The band gap is indirect, from Γ to the zone-boundary point k = (0.5, 0, −0.5). The least direct gap lies at a point near k = (−0.36, 0.11, 0.23). Here k is in the reciprocal axes of the conventional cell."]}, "run_times": {"relaxation_and_ground_state": ["The learned potential PET-MAD, first guess at the structure, which DFT may not use (62 atoms): 25 s on 4 vCPUs (Intel Xeon).", "r²SCAN+rVV10 single point, 3 runs (62 atoms): from 12 s (12 k-points) to 20 s (16 k-points, spin-polarised) on 16 vCPUs, summing to 48 s.", "r²SCAN+rVV10 relaxation, 4 runs (62 atoms): from 18 s (12 k-points, 7 steps) to 47 s (12 k-points, 12 steps) on 16 vCPUs, summing to 2.0 min.", "r²SCAN+rVV10 single point with band energies, 2 runs (62 atoms, 24 k-points): 14 s (bands at 15 k-points) and 23 s (bands at 91 k-points) on 16 vCPUs.", "r²SCAN+rVV10+SOC single point with band energies, 2 runs (62 atoms, 12 k-points): 21 s (bands at 15 k-points) and 24 s (with a search for the band edges over many further k-points) on 16 vCPUs (AMD EPYC).", "Together these used 68 vCPU-minutes."]}}